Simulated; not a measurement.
{"formula": "MnInSnCl5", "space_group": "C2/c", "property": "relaxed structure and formation energy", "method": {"name": "r²SCAN+U+rVV10 (U = 1.7 eV on Mn)", "program": "dft", "known_error": "On oxides and halides with a U in our tests, it missed measured formation enthalpies by 0.03 eV per atom and volumes by 2% on average. Its competing phases and elements may have used any of our builds. Put on one zero, their energies agreed within 0.13 meV per atom in nine of ten, but about one magnetic run in fifty ended in another state."}, "notes": ["A learned potential took the relaxation's first steps, and DFT finished it. No distortion of lower symmetry was looked for, except any that an order of spins or orbitals brings, so the crystal may be unstable against one.", "The values with spin–orbit coupling rest on a further run, with no atom moved and the spins started along c. All the others leave it out.", "The hull is built from a list of measured and predicted phases of these elements, in the same method. Most of those were relaxed by a learned potential and then loosely by DFT, which in a few left the potential's cell as it was.", "The energies of the metals with a U, and of O₂, F₂ and Cl₂, each have a shift that is fitted to measured formation enthalpies.", "A label such as Cl1 counts that element's sites, in the structure's order.", "Our list of phases has no other structure of this formula, so none was compared.", "In our tests on five chlorides and bromides, the gap in r²SCAN with a U was up to 1.5 eV too narrow.", "r²SCAN+U+rVV10 can choose the wrong magnetic order, or give one to a crystal that really has none."], "values": {"formation_energy_eV_per_atom": -1.195, "energy_above_hull_meV_per_atom": 107, "band_gap_eV": 3.18, "gap_is_direct": false, "least_direct_gap_eV": 3.4, "density_g_per_cm3": 3.21, "volume_Å3_per_atom": 30.07, "magnetic_order": "antiferromagnetic", "kind_of_order_is_decided_in_this_method": true, "net_moment_μB_per_formula_unit": 0.0, "formation_energy_with_spin_orbit_eV_per_atom": -1.188, "band_gap_with_spin_orbit_eV": 3.14, "dimensions_of_bonding": 3, "is_polar": false, "nearest_neighbours_Å": {"Mn–Cl": 2.37, "Sn–Cl": 2.74, "In–Cl": 2.93}, "neighbours": {"Mn": "4 Cl (2 at 2.37 and 2 at 2.38 Å) [MnCl₄ tetrahedron, angles 101 to 115°]", "In": "5 Cl (1 at 2.93, 2 at 3.09 and 2 at 3.43 Å) [4 more Cl at 3.76 to 3.85 Å]", "Sn": "6 Cl (2 at 2.74, 2 at 2.87 and 2 at 2.88 Å) [SnCl₆ octahedron, angles 79 to 101°]", "Cl1": "2 Sn at 2.74 Å and 1 In at 2.93 Å", "Cl2": "1 Mn at 2.37 Å, 1 Sn at 2.88 Å and 1 In at 3.09 Å", "Cl3": "1 Mn at 2.38 Å, 1 Sn at 2.87 Å (Mn–Cl–Sn 127°) and 1 In at 3.43 Å"}, "lowest_mixture_of_other_formulas": [{"formula": "InCl3", "space_group": "C2/m", "share_of_atoms": 0.5, "formation_energy_eV_per_atom": -1.377, "structure_is_by_analogy": true}, {"formula": "MnCl2", "space_group": "R-3m", "share_of_atoms": 0.375, "formation_energy_eV_per_atom": -1.635, "structure_is_from": "the Materials Project"}, {"formula": "Sn", "share_of_atoms": 0.125}], "energy_above_that_mixture_meV_per_atom": 107}, "structure": {"cell": {"a": 8.862, "b": 12.23, "c": 9.625, "beta": 112.7}, "sites": [["Mn", "4e", 0, 0.3196, 0.25], ["In", "4e", 0, 0.6528, 0.25], ["Sn", "4a", 0, 0, 0], ["Cl", "4e", 0, 0.8922, 0.25], ["Cl", "8f", 0.131, 0.2089, 0.1274], ["Cl", "8f", 0.178, 0.4252, 0.4558]], "relaxed_in": "r²SCAN+U+rVV10 (U = 1.7 eV on Mn)", "before_relaxation": {"source": "a calculated one from the Alexandria database", "space_group": "C2/c", "cell": {"a": 9.182, "b": 12.316, "c": 10.142, "beta": 113.87}, "sites": [["Mn", "4e", 0, 0.3173, 0.25], ["In", "4e", 0, 0.66, 0.25], ["Sn", "4a", 0, 0, 0], ["Cl", "4e", 0, 0.9053, 0.25], ["Cl", "8f", 0.1225, 0.209, 0.1311], ["Cl", "8f", 0.1753, 0.4322, 0.4315]]}}, "notes_on_the_results": {"notes": ["Through its 4 Cl, Mn shares an edge with 1 In, and corners with 2 In and 4 Sn. Through its 5 Cl, In shares edges with 1 Mn and 2 Sn, and corners with 2 Mn and 2 Sn. Through its 6 Cl, Sn shares edges with 2 In, and corners with 4 Mn, 2 In and 2 Sn (Sn–Cl–Sn 123°).", "The formation energy is relative to Mn's fitted energy, fcc In, grey Sn and Cl₂'s fitted energy.", "Occupations of the d shells' natural orbitals, out of 1 for each spin, with U = 1.7 eV on Mn: Mn, majority 1.00 × 3, 0.99 × 2 and minority 0.08, 0.07, 0.06, 0.04, 0.03.", "The band gap is indirect, from a point near k = (0.19, 1, 0.09) to the zone-boundary point k = (0.5, 0.5, −0.5). The least direct gap lies at a point near k = (0.34, 0.48, −0.21). Here k is in the reciprocal axes of the conventional cell."]}, "run_times": {"relaxation_and_ground_state": ["The learned potential PET-OMat, first guess at the structure, which DFT may not use (16 atoms): 9 s on 4 vCPUs (AMD EPYC).", "r²SCAN+U+rVV10 single point, 8 runs (spin-polarised): from 6 s (16 atoms, 3×3×3 k-mesh) to 20 s (32 atoms, 9 k-points, light settings) on 16 vCPUs, summing to 1.8 min.", "r²SCAN+U+rVV10 single point, 5 runs (16 atoms, spin-polarised, light settings): from 19 s to 29 s (both of those: 16 k-points) on 4 vCPUs (Intel Xeon), summing to 1.9 min.", "r²SCAN+U+rVV10 relaxation, 3 runs (16 atoms, spin-polarised): from 36 s to 48 s (both of those: 84 k-points, 2 steps) on 16 vCPUs (Intel Xeon), summing to 2.0 min.", "r²SCAN+U+rVV10 single point with band energies, 4 runs (16 atoms, spin-polarised): from 22 s (16 k-points, bands at 13 k-points) to 54 s (84 k-points, bands at 57 k-points) on 16 vCPUs, summing to 2.6 min.", "r²SCAN+U+rVV10+SOC single point with band energies (16 atoms, 16 k-points, bands at 13 k-points): 63 s on 16 vCPUs (Intel Xeon).", "Together these used 2.1 vCPU-hours."]}}